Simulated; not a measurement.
{"series": "Pt(CH3)2(CO)2* + H* → Pt(CH3)(CO)2* + CH4* on PtSi(011)", "what_changes": "the layer that covers the face", "about": "These values are gathered from the members' own records, and the series may have further members that aren't given here. A pair of members is compared in the methods that have both. The methods disagree on it if two put it in opposite orders, each by more than any stated margin, and it's otherwise too close to tell if one is within that margin. Signs are counted likewise. A percentage is null where the mean size is within the margin. Agreement between methods doesn't show that they're right.", "quantities": [{"quantity": "the top above the reactants, in eV", "methods_and_checks": ["Plane-wave PAW DFT. rev-vdW-DF2 made the structures and vibrations, from starts that learned potentials proposed, and r²SCAN+rVV10, optB88-vdW and RPBE are single points on those structures. optB88-vdW is close kin to rev-vdW-DF2, so their agreement shows little. RPBE has no dispersion, so it binds large fragments too weakly, to the slab and to each other. A star marks what is adsorbed. Energies are electronic, with no zero-point energy unless they say so. PET-MAD ran with D3 dispersion. A covered cell keeps its whole layer, and no barrier to getting through that is counted. Against 15 barriers of small molecules on Ru, Rh, Ir and NiAl, derived from measurements (three are those of functionals that match molecular beams, one of them RPBE), the mean absolute error was 0.41 eV (46% of the mean size) in rev-vdW-DF2, 0.50 (55%) in r²SCAN+rVV10, 0.35 (39%) in optB88-vdW and 0.16 (18%) in RPBE. On average rev-vdW-DF2 put the 7 from the gas 0.56 eV (77%) too low, the 5 splittings on the surface 0.29 eV (31%) too low and the 3 recombinations 0.28 eV (22%) too high. In rev-vdW-DF2, 29 differences between them of over 0.2 eV (0.87 on average) were 58% off, and 86% had the right sign. So rev-vdW-DF2 missed our pass mark (0.2 eV and 25%, with differences under 50% off and 85% right in sign). RPBE met it. Trends between faces are barely tested. No measured case had a halogen, a precursor or a large ligand, or was on Mo or a silicide. That check is of clean faces. Among spectators only two values were checked, water's binding among O on Ru and CO's barrier to burning among O on Rh (with 0.44 of a layer, against the measured 0.5), and the mean absolute error was 0.18 eV (20% of the mean size) in rev-vdW-DF2, 0.33 (37%) in r²SCAN+rVV10, 0.18 (21%) in optB88-vdW and 0.27 (30%) in RPBE. These are too few for a pass."], "members": [{"member": "none", "rev-vdW-DF2": 1.11, "r²SCAN+rVV10": 1.23, "optB88-vdW": 1.22, "RPBE": 1.26}, {"member": "H*, 4 in the cell, or 2.5 a nm²", "note": "Its own record lists doubts.", "rev-vdW-DF2": 1.12, "r²SCAN+rVV10": 1.23, "optB88-vdW": 1.23, "RPBE": 1.31}], "agreement": {"margin": 0.05, "all methods but RPBE": {"on_each_member's_sign": {"agree": 2, "disagree": 0}, "on_each_pair's_order": {"agree": 0, "disagree": 0, "too_close_to_tell": 1}}, "all methods": {"on_each_member's_sign": {"agree": 2, "disagree": 0}, "on_each_pair's_order": {"agree": 0, "disagree": 0, "too_close_to_tell": 1}}, "r²SCAN+rVV10 against rev-vdW-DF2": {"on_each_member's_sign": {"agree": 2, "disagree": 0}, "on_each_pair's_order": {"agree": 0, "disagree": 0, "too_close_to_tell": 1}, "mean_difference": 0.115, "mean_absolute_difference_as_percent_of_the_mean_size": 10.3, "mean_absolute_difference_in_changes_between_members_as_percent_of_their_mean_size": null}, "optB88-vdW against rev-vdW-DF2": {"on_each_member's_sign": {"agree": 2, "disagree": 0}, "on_each_pair's_order": {"agree": 0, "disagree": 0, "too_close_to_tell": 1}, "mean_difference": 0.11, "mean_absolute_difference_as_percent_of_the_mean_size": 9.9, "mean_absolute_difference_in_changes_between_members_as_percent_of_their_mean_size": null}, "RPBE against rev-vdW-DF2": {"on_each_member's_sign": {"agree": 2, "disagree": 0}, "on_each_pair's_order": {"agree": 0, "disagree": 0, "too_close_to_tell": 1}, "mean_difference": 0.17, "mean_absolute_difference_as_percent_of_the_mean_size": 15.2, "mean_absolute_difference_in_changes_between_members_as_percent_of_their_mean_size": null}}}]}